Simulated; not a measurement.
{"formula": "C14H14BrFO", "space_group": "P1", "property": "refractive index and optical absorption", "method": {"name": "r²SCAN+rVV10 by independent particles, moved to HSE06's gap, without excitons, local fields, phonons or spin–orbit coupling", "program": "dft", "known_error": "In our tests on three crystals of molecules or rare-gas atoms the refractive index was 6 to 9% too high, partly because their relaxed cells are denser than the measured ones."}, "notes": ["Local fields, which are strong in a molecule or a molecular ion, would lower the index most along its bonds, and can halve the birefringence, though they hardly changed a carbonate's.", "The onsets rest on HSE06's gap, which is too narrow in such crystals, and leave out excitons, which lower a real edge and so take back much of that error, or reverse it. In our two tests, that gap lay 0.3 and 0.4 eV above the measured edge of absorption.", "Coordinates of k are in the reciprocal axes of the conventional cell.", "The remaining notes are on the crystal's structure and ground state.", "In a crystal of molecules, the gap in r²SCAN+rVV10 was typically 35 to 45% narrower than by G₀W₀ in our tests."], "structure": {"cell": {"a": 5.475, "b": 9.231, "c": 12.375, "alpha": 70.73, "beta": 90.5, "gamma": 82.15}, "sites": [["C", "1a", 0, 0, 0], ["C", "1a", -0.0056, 0.3042, 0.6235], ["C", "1a", 0.0517, 0.4816, 0.7352], ["C", "1a", 0.082, 0.9343, 0.9184], ["C", "1a", 0.0676, 0.8214, 0.4939], ["C", "1a", 0.1091, 0.9032, 0.37], ["C", "1a", 0.1539, 0.4435, 0.2831], ["C", "1a", 0.1688, 0.5899, 0.6648], ["C", "1a", 0.1855, 0.6486, 0.5382], ["C", "1a", 0.2195, 0.5228, 0.1616], ["C", "1a", 0.283, 0.2812, 0.3414], ["C", "1a", 0.3702, 0.8804, 0.3361], ["C", "1a", 0.4536, 0.6283, 0.5032], ["C", "1a", 0.4762, 0.7075, 0.3751], ["C", "1a", 0.4967, 0.494, 0.1391], ["C", "1a", 0.5272, 0.5424, 0.0135], ["C", "1a", 0.5611, 0.272, 0.3254], ["C", "1a", 0.6088, 0.3233, 0.1985], ["C", "1a", 0.5963, 0.2077, 0.7529], ["C", "1a", 0.6399, 0.6516, 0.9413], ["C", "1a", 0.6811, 0.8403, 0.0463], ["C", "1a", 0.6747, 0.1449, 0.6693], ["C", "1a", 0.7208, 0.319, 0.7715], ["C", "1a", 0.7598, 0.7702, 0.9654], ["C", "1a", 0.8007, 0.9543, 0.0645], ["C", "1a", 0.8715, 0.1925, 0.6038], ["C", "1a", 0.9213, 0.3698, 0.7073], ["C", "1a", 0.9606, 0.8206, 0.9014], ["H", "1a", 0.0239, 0.7696, 0.8374], ["H", "1a", 0.0569, 0.4749, 0.8245], ["H", "1a", 0.0761, 0.5849, 0.5005], ["H", "1a", 0.1539, 0.3369, 0.5752], ["H", "1a", 0.1155, 0.4755, 0.1078], ["H", "1a", 0.154, 0.8824, 0.5431], ["H", "1a", 0.1492, 0.6464, 0.1367], ["H", "1a", 0.2365, 0.9712, 0.8678], ["H", "1a", 0.2074, 0.2065, 0.3004], ["H", "1a", 0.2404, 0.2428, 0.4314], ["H", "1a", 0.3761, 0.937, 0.2438], ["H", "1a", 0.3757, 0.6516, 0.3271], ["H", "1a", 0.4812, 0.9384, 0.3788], ["H", "1a", 0.4431, 0.1698, 0.8042], ["H", "1a", 0.5244, 0.5044, 0.5278], ["H", "1a", 0.5284, 0.2494, 0.1588], ["H", "1a", 0.5684, 0.676, 0.5522], ["H", "1a", 0.5191, 0.8096, 0.0934], ["H", "1a", 0.5973, 0.5645, 0.1742], ["H", "1a", 0.6524, 0.1534, 0.3677], ["H", "1a", 0.6397, 0.3459, 0.3658], ["H", "1a", 0.6441, 0.6512, 0.8537], ["H", "1a", 0.669, 0.6936, 0.3536], ["H", "1a", 0.6617, 0.3669, 0.8377], ["H", "1a", 0.7394, 1.0075, 0.1271], ["H", "1a", 0.8066, 0.3083, 0.1856], ["H", "1a", 0.8703, 0.8343, 0.5071], ["H", "1a", 0.9318, 0.1408, 0.5399], ["O", "1a", 0.0017, 0.5083, 0.3298], ["O", "1a", 0.9407, 0.9849, 0.3036], ["Br", "1a", 0.1555, 0.1635, 0.0179], ["Br", "1a", 0.5199, -0.0183, 0.6502], ["F", "1a", 0.29, 0.6734, 0.7154], ["F", "1a", 0.4203, 0.4496, 0.9664]], "relaxed_in": "r²SCAN+rVV10", "starting_structure": "a measured one from the Crystallography Open Database"}, "values": {"refractive_index_at_long_wavelengths": 1.77, "electronic_permittivity": 3.12, "refractive_index_at_589_nm": 1.81, "refractive_index_at_589_nm_by_polarisation": {"at 52° from a": 1.62, "at 26° from c": 1.8, "at 35° from b": 2.01}, "birefringence_at_long_wavelengths": 0.328, "birefringence_at_589_nm": 0.39, "abbe_number": 21, "onset_of_direct_absorption_at_1_per_μm_eV": 4.28, "onset_above_band_gap_eV": 0.01, "onset_of_direct_absorption_at_10_per_μm_eV": 4.29, "direct_absorption_at_589_nm_per_μm": 0, "efficiency_of_an_ideal_solar_cell_0.5_μm_thick_by_direct_absorption_percent": 0.0}, "ground_state": {"method": "r²SCAN+rVV10", "program": "dft", "energy_above_hull_meV_per_atom": 183, "magnetic_order": "none"}, "notes_on_the_results": {"notes": ["Every transition is moved up by 0.80 eV, which makes the least direct gap 4.28 eV, as in HSE06. That is also its band gap.", "The transition across r²SCAN+rVV10's least direct gap, at the zone-boundary point k = (0.5, 0.5, 0), is allowed: its Kane energy 2|p|²/m is 1.71 eV, as a mean over polarisations.", "Some polarisation reaches 1 per μm at 4.28 eV, and at 4.47 eV all of them do, a spread of 0.18 eV. The first polarisation lies at 39° from b and the last at 15° from c, 90° apart.", "Up to 11 eV, the mean ε₂, smoothed by 0.1 eV, has peaks of 3.6 at 4.5 eV, 2.0 at 5.9 eV, 1.8 at 7.5 eV and 2.0 at 8.9 eV.", "The remaining notes are on the crystal's structure and ground state.", "Its volume ends 8% smaller than in the measured structure from which it began. The calculation leaves out thermal and zero-point expansion."]}, "run_times": {"this_property": ["HSE06 single point with band energies (62 atoms, 12 k-points, bands at 5 k-points): 29 s on 32 vCPUs (Intel Xeon).", "r²SCAN+rVV10 single point with independent-particle optics (62 atoms, 30 k-points, 235 bands, k·p interpolation between the k-points): 33 s on 16 vCPUs (AMD EPYC).", "r²SCAN+rVV10 single point with independent-particle optics (62 atoms, 30 k-points, 1 k-point for the optics, 86 empty bands): 25 s on 16 vCPUs (AMD EPYC).", "Together these used 31 vCPU-minutes."]}}